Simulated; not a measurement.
{"formula": "Ba2Ir4In13", "space_group": "Cmc2_1", "property": "Bader charges", "method": {"name": "r²SCAN, with Bader's analysis of the density", "program": "our DFT code", "known_error": "In our tests on over 100 crystals, our DFT code's and VASP's mean charges of an element differed by 0.01 e in the median, and by about 0.3 e at most, in perchlorates, where our DFT code's match a calculation with all the electrons."}, "notes": ["Sites are numbered by element in the order of the structure's list, and are given only where an element's atoms differ by 0.05 e or more.", "A Bader charge is not an oxidation state: in a salt it's usually smaller, and in an alloy it also counts how the atoms share the space.", "Our own script averages the atoms' charges, and gives any maximum of the density on a bond between two like atoms of a non-metal or metalloid to those atoms.", "Electrons between the atoms, as in an electride, count as an atom's unless the density has a maximum there.", "The values leave out spin–orbit coupling."], "structure": {"cell": {"a": 4.516, "b": 29.176, "c": 13.753}, "sites": [["Ba", "4a", 0, 0.0399, 0], ["Ba", "4a", 0, 0.2475, 0.3231], ["Ir", "4a", 0, 0.0818, 0.6923], ["Ir", "4a", 0, 0.0883, 0.3126], ["Ir", "4a", 0, 0.1849, 0.6289], ["Ir", "4a", 0, 0.1907, 1.0006], ["In", "4a", 0, 0.0027, 0.2536], ["In", "4a", 0, 0.1145, 0.5001], ["In", "4a", 0, 0.1464, 0.1644], ["In", "4a", 0, 0.1561, 0.8211], ["In", "4a", 0, 0.2749, 0.6046], ["In", "4a", 0, 0.2844, 0.0183], ["In", "4a", 0, 0.3494, 0.836], ["In", "4a", 0, 0.3598, 0.1665], ["In", "4a", 0, 0.3624, 0.4857], ["In", "4a", 0, 0.4286, 0.6797], ["In", "4a", 0, 0.4316, 0.3223], ["In", "4a", 0, 0.4549, 0.8969], ["In", "4a", 0, 0.4627, 0.1079]], "relaxed_in": "r²SCAN", "starting_structure": "a measured one from the Crystallography Open Database"}, "values": {"mean_charges_e": {"Ba": 1.21, "Ir": -1.33, "In": 0.22}, "charges_of_unlike_sites_e": {"Ba1": 1.15, "Ba2": 1.28, "Ir1": -1.28, "Ir2": -1.36, "Ir3": -1.3, "Ir4": -1.39, "In1": 0.3, "In2": 0.52, "In3": 0.3, "In4": 0.33, "In5": 0.32, "In6": 0.32, "In7": 0.01, "In8": 0.5, "In9": 0.18, "In10": -0.06, "In11": -0.01, "In12": 0.12, "In13": 0.08}, "mean_basin_volumes_Å3": {"Ba": 27.7, "Ir": 25.1, "In": 22.9}}, "ground_state": {"method": "r²SCAN", "program": "our DFT code", "energy_above_hull_meV_per_atom": 0, "magnetic_order": "none"}, "run_times": {"this_property": ["Our DFT code, r²SCAN single point with Bader charges (38 atoms, 144 k-points): 3.4 min on 16 vCPUs (AMD EPYC)."]}}